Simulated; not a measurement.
{"formula": "Rb2CaInBr5", "space_group": "Cmc2_1", "property": "orbital make-up of the electronic states", "method": {"name": "r²SCAN+rVV10, with Löwdin's projections of the states", "program": "our DFT code", "known_error": "In our tests on 61 crystals, our DFT code and VASP agreed within 0.05 eV on a centre and 1 point on a share nine times in ten, but another choice of orbitals often changes a share by 10 to 60% of itself, and typically moves a centre by 0.1 eV, or by 0.3 for an early metal's d and 0.7 for a metal's p."}, "notes": ["Our DFT code projects the states on free atoms' orbitals, made orthogonal by Löwdin's method, and our own script averages over energy, so counts and shares are approximate.", "A shell's centre is the mean energy of the middle 80% of its filled states, over all its element's atoms, and its marks are the means around their 10% and 90% points. Its count includes its share of the bonds, so a formally empty shell has one too.", "Energies are from the valence-band top, and states are counted down to −17 eV. A shell may have gaps between its marks, so its centre is a mean and needn't be a level. Weight in a distant band can pull a mark far out, and the centre too.", "The shares of the highest filled and the lowest empty state are means over any states that are degenerate with them. Those within 0.3 eV can differ, since a flatter band nearby can outweigh that state.", "The rest of the states lies in shells that aren't named, such as most elements' outer s, or in no orbital, as between the atoms. Most metals' empty p shells aren't projected on, so their neighbours' counts and shares take in part of that weight.", "The empty d shell of Ca is projected on for the shares, and not for the counts.", "The d shell of Ca is wide enough to take in part of the neighbours' states, so its weight in the filled states can be too high.", "These states are calculated without spin–orbit coupling, which would split Br 4p, In 5p and Rb 4p.", "The remaining notes are on the crystal's structure and ground state.", "The gap of a halide in r²SCAN+rVV10 is typically 25 to 35% too narrow, by our tests."], "values": {"filled_shells": {"Rb 4p": {"electrons_per_atom": 6.0, "centre_eV": -10.53, "lower_mark_eV": -10.6, "upper_mark_eV": -10.5}, "In 5s": {"electrons_per_atom": 1.9, "centre_eV": -2.6, "lower_mark_eV": -4.5, "upper_mark_eV": -0.1}, "In 5p": {"electrons_per_atom": 0.9, "centre_eV": null, "lower_mark_eV": null, "upper_mark_eV": -1.8}, "Br 4p": {"electrons_per_atom": 5.7, "centre_eV": -2.44, "lower_mark_eV": -3.4, "upper_mark_eV": -1.6}}, "shares_within_0.3_eV_of_the_valence_band_top_percent": {"Br 4p": 55, "In 5s": 40, "In 5p": 1, "Ca 3d": 1, "the rest": 3}, "shares_within_0.3_eV_of_the_conduction_band_bottom_percent": {"In 5p": 76, "Br 4p": 13, "Ca 3d": 1, "In 5s": 1, "the rest": 8}, "shares_of_the_highest_filled_state_percent": {"Br 4p": 55, "In 5s": 40, "In 5p": 2, "Ca 3d": 1, "the rest": 2}, "shares_of_the_lowest_empty_state_percent": {"In 5p": 79, "Br 4p": 13, "Ca 3d": 1, "the rest": 7}}, "structure": {"cell": {"a": 4.36, "b": 19.778, "c": 15.322}, "sites": [["Rb", "4a", 0, 0.0803, 0], ["Rb", "4a", 0, 0.1409, 0.3466], ["Ca", "4a", 0, 0.2273, 0.6144], ["In", "4a", 0, 0.4588, 0.1942], ["Br", "4a", 0, 0.0907, 0.5623], ["Br", "4a", 0, 0.2526, 0.986], ["Br", "4a", 0, 0.3017, 0.2383], ["Br", "4a", 0, 0.3663, 0.6631], ["Br", "4a", 0, 0.4931, 0.8817]], "relaxed_in": "r²SCAN+rVV10", "starting_structure": "a calculated one from the Alexandria database"}, "ground_state": {"method": "r²SCAN+rVV10", "program": "our DFT code", "energy_above_hull_meV_per_atom": 68, "magnetic_order": "none"}, "notes_on_the_results": {"notes": ["Part of In 5p lies far down, among the s bands, which pull its lower mark down to −14.6 eV, and can pull its centre too, which comes out at −4.38 eV, so neither is given as a value.", "The highest energy at which Rb 4p holds most of the states is −10.41 eV, and the next band begins 5.75 eV above that."]}, "run_times": {"this_property": ["Our DFT code, r²SCAN+rVV10 single point with density of states, 2 runs (18 atoms, 108 k-points, 676-point k-mesh for the density of states): 3.9 to 6.2 min each on 16 vCPUs (Intel Xeon).", "Of these, the runs added for the analysis of the shells (methods run: r²SCAN+rVV10) used 63 vCPU-minutes.", "Of these, the runs added for the analysis of the band edges (methods run: r²SCAN+rVV10) used 99 vCPU-minutes.", "A calculation may also rest on runs that weren't added for it."]}}